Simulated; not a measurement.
{"formula": "Zn2MnBr6", "space_group": "Ibam", "property": "relaxed structure and formation energy", "method": {"name": "r²SCAN+U+rVV10 (U = 1.7 eV on Mn)", "program": "dft", "known_error": "On oxides and halides with a U in our tests, it missed measured formation enthalpies by 0.03 eV per atom and volumes by 2% on average. Its competing phases and elements may have used any of our builds. Put on one zero, their energies agreed within 0.13 meV per atom in nine of ten, but about one magnetic run in fifty ended in another state."}, "notes": ["A learned potential took the relaxation's first steps, and DFT finished it. No distortion of lower symmetry was looked for, except any that an order of spins or orbitals brings, so the crystal may be unstable against one.", "The hull is built from a list of measured and predicted phases of these elements, in the same method. Most of those were relaxed by a learned potential and then loosely by DFT, which in a few left the potential's cell as it was.", "The energies of the metals with a U, and of O₂, F₂ and Cl₂, each have a shift that is fitted to measured formation enthalpies.", "A label such as Br1 counts that element's sites, in the structure's order.", "The formation energy is relative to hcp Zn, Mn's fitted energy and solid Br₂.", "Our list of phases has no other structure of this formula, so none was compared.", "In our tests on five chlorides and bromides, the gap in r²SCAN with a U was up to 1.5 eV too narrow.", "r²SCAN+U+rVV10 can choose the wrong magnetic order, or give one to a crystal that really has none."], "caution": "Some of these results are doubtful; see the notes after them.", "values": {"formation_energy_eV_per_atom": -1.044, "energy_above_hull_meV_per_atom": 50, "band_gap_eV": 3.86, "gap_is_direct": true, "least_direct_gap_eV": 3.86, "density_g_per_cm3": 4.01, "volume_Å3_per_atom": 30.61, "magnetic_order": "antiferromagnetic", "kind_of_order_is_decided_in_this_method": true, "net_moment_μB_per_formula_unit": 0.0, "dimensions_of_bonding": 3, "is_polar": false, "nearest_neighbours_Å": {"Zn–Br": 2.41, "Mn–Br": 2.53}, "neighbours": {"Zn": "4 Br (3 at 2.41 and 1 at 2.44 Å) [ZnBr₄ tetrahedron, angles 104 to 119°]", "Mn": "4 Br at 2.53 Å [MnBr₄ tetrahedron, angles 96 to 124°]", "Br1": "2 Zn at 2.41 and 2.44 Å (101° apart)", "Br2": "1 Zn at 2.41 Å and 1 Mn at 2.53 Å (Zn–Br–Mn 111°)"}, "shortest_distances_of_other_pairs_Å": {"Zn–Zn": 3.75}, "lowest_mixture_of_other_formulas": [{"formula": "ZnBr2", "space_group": "I4_1/acd", "share_of_atoms": 0.667, "formation_energy_eV_per_atom": -1.011, "structure_is_from": "the Materials Project"}, {"formula": "MnBr2", "space_group": "P-3m1", "share_of_atoms": 0.333, "formation_energy_eV_per_atom": -1.259, "structure_is_from": "the Materials Project"}], "energy_above_that_mixture_meV_per_atom": 50}, "structure": {"cell": {"a": 6.441, "b": 13.471, "c": 12.701}, "sites": [["Zn", "8j", 0.1168, 0.1787, 0], ["Mn", "4a", 0, 0, 0.25], ["Br", "8j", 0.247, 0.3485, 0], ["Br", "16k", 0.2366, 0.3922, 0.3428]], "relaxed_in": "r²SCAN+U+rVV10 (U = 1.7 eV on Mn)", "before_relaxation": {"source": "a calculated one from the Alexandria database", "space_group": "C2/c", "cell": {"a": 14.281, "b": 14.633, "c": 6.715, "beta": 115.34}, "sites": [["Zn", "8f", 0.2332, 0.0769, 0.3741], ["Mn", "4e", 0, 0.2741, 0.25], ["Br", "8f", 0.0946, 0.3753, 0.5793], ["Br", "8f", 0.1078, 0.1825, 0.1102], ["Br", "8f", 0.2066, 0.0768, 0.7097]]}}, "notes_on_the_results": {"notes": ["The crystal's relaxation moved far from the starting structure.", "The crystal's relaxation began in space group C2/c with 18 atoms in the primitive cell, and ended within 0.03 Å of the higher symmetry of space group Ibam.", "Through its 4 Br, Zn shares corners with 2 Zn (Zn–Br–Zn 101°) and 2 Mn. Through its 4 Br, Mn shares corners with 4 Zn.", "Occupations of the d shells' natural orbitals, out of 1 for each spin, with U = 1.7 eV on Mn: Mn, majority 1.00 × 4, 0.99 and minority 0.09, 0.07, 0.05, 0.04, 0.02.", "The band gap is direct, at Γ."]}, "run_times": {"relaxation_and_ground_state": ["The learned potential PET-OMat, first guess at the structure, which DFT may not use (18 atoms): 11 s on 4 vCPUs (AMD EPYC).", "r²SCAN+U+rVV10 single point, 19 runs (spin-polarised): from 6 s (18 atoms, 18 k-points) to 59 s (36 atoms, 48 k-points, light settings) on 16 vCPUs, summing to 7.0 min.", "r²SCAN+U+rVV10 relaxation, 9 runs (spin-polarised): from 18 s (36 atoms, 8 k-points, 4 steps) to 53 s (36 atoms, 32 k-points, 2 steps) on 16 vCPUs, summing to 4.7 min.", "r²SCAN+U+rVV10 single point with band energies, 2 runs (18 atoms, 80 k-points, spin-polarised): 36 s (bands at 60 k-points) and 38 s (bands at 5 k-points) on 16 vCPUs.", "Together these used 3.5 vCPU-hours."]}}